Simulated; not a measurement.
{"material": "amorphous Ge₃₅Se₆₅", "family": "selector and phase-change alloys", "design": {"base": "Ge", "second": "Se", "second_percent": 65, "third": null, "third_percent": 0, "fourth": null, "fourth_percent": 0}, "nominal_atomic_percent": {"Ge": 35.0, "Se": 65.0}, "method": "One cell of this glass, which learned potentials quenched from the melt and DFT then relaxed. One cell's values scatter about the glass's. The melts were cooled under a load, which was chosen to bring six trial glasses near their measured densities. So fast a quench leaves more disorder than a real glass has, and the composition may really crystallise or unmix. VASP then calculated the cells in r²SCAN+rVV10 at one k-point, without spin. A learned potential proposes how the ions follow a strain or a field, and directions in which it slides are pinned. That can leave one cell's modulus a fifth too high. The moduli are Voigt's averages, an upper bound. Neighbours are counted within 0.4 Å of the sum of their covalent radii but not across four-membered rings, and their means are over the atoms. The mean bond length averages each kind of bond's median. The formation energy is from the elements' crystals and molecules, with no correction. The electrons' responses are plain r²SCAN's. The spectrum is of independent electrons on a finer mesh, with the empty bands raised by HSE06's shift. Tauc's line is fitted where α is 100,000 to 400,000 per cm. The index is at 1550 nm, from that spectrum alone. The index leaves out the defects' absorption, below the Tauc gap or under 0.25 eV in r²SCAN. A nearly gapless cell's index can be a fifth from the others'.", "check_against_measurements": {"summary": "Against measurements on chalcogenide films and glasses, this method's mean error, and its root-mean-square error in a change, were: density 3% low and 4% (32 cases, and 1 with no value); Young's modulus 14% low and 20% (32 cases); index 7% high and 11% (18 cases); dielectric constant κ 4% high and 24% (8 cases, and 2 with no value); Tauc gap 22% low and 29% (27 cases). Over amorphous materials of all sorts, they were 1% high and 2% for 50 bond lengths, and 1% high and 13% for 53 coordination numbers. Between like materials the Tauc gap did no better than predicting no change. There were too few cases to judge dielectric constant κ. No formation energy or thermal conductivity was compared.", "properties": {"density": {"bar": "met", "least_change_taken_as_resolved": "10%"}, "Young's modulus": {"bar": "missed, with an error in a change of 20%, against a bar of 13% and 44% for predicting no change", "least_change_taken_as_resolved": "22%"}, "refractive index": {"bar": "missed, with an error in a change of 11%, against a bar of 3.5% and 22% for predicting no change", "least_change_taken_as_resolved": "13%"}, "mean bond length": {"bar": "missed, with an error in a change of 2.7% among films, against a bar of 2% and 22% for predicting no change", "least_change_taken_as_resolved": "4%"}, "mean coordination number": {"bar": "missed, with an error in a change of 13% (15% among films), against a bar of 10% and 69% for predicting no change", "least_change_taken_as_resolved": "17%"}}, "failed": {"Tauc gap, between like materials": "an error in a change of 29%, against a bar of 9% and 24% for predicting no change"}}, "atoms_in_the_cell": {"Ge": 35, "Se": 65}, "density_g_per_cm3": 4.111, "youngs_modulus_gpa": 14.265, "mean_coordination": 2.68, "mean_bond_length_angstrom": 2.385, "formation_energy_ev_per_atom": -0.19, "bulk_modulus_gpa": 10.691, "shear_modulus_gpa": 5.583, "failures": [], "structure_from_the_learned_potential": {"cubic_cell_side_angstrom": 14.585, "positions_angstrom": {"Ge": [[6.57, 11.226, 10.106], [14.069, 14.042, 13.719], [8.84, 0.036, 0.431], [3.344, 4.936, 9.091], [4.683, 13.116, 0.117], [5.121, 0.285, 6.392], [11.426, 9.125, 11.844], [11.541, 6.381, 14.138], [6.803, 0.148, 9.145], [7.67, 6.049, 3.027], [4.243, 5.759, 2.828], [5.77, 3.525, 14.163], [9.274, 5.827, 6.422], [7.999, 11.991, 1.849], [6.772, 3.588, 8.273], [0.466, 8.647, 4.978], [7.416, 8.971, 7.276], [12.873, 12.573, 11.271], [6.993, 6.651, 10.087], [9.844, 9.298, 0.501], [6.126, 0.428, 2.862], [7.941, 2.219, 12.267], [10.346, 3.664, 4.332], [12.837, 0.989, 4.829], [13.822, 11.014, 6.517], [14.458, 4.818, 8.863], [4.055, 10.859, 12.777], [2.699, 7.67, 11.519], [5.369, 11.853, 6.866], [2.2, 5.523, 5.695], [12.879, 13.599, 7.938], [11.896, 7.795, 3.329], [3.251, 6.112, 14.031], [14.056, 0.572, 1.987], [12.057, 5.772, 10.66]], "Se": [[14.366, 7.54, 3.056], [4.777, 7.158, 12.542], [14.221, 2.415, 3.519], [8.065, 4.302, 4.936], [3.944, 4.425, 6.872], [13.148, 1.492, 14.581], [6.195, 10.119, 5.552], [8.236, 2.014, 9.734], [5.7, 6.763, 4.357], [4.494, 11.402, 8.988], [9.738, 10.415, 12.942], [4.123, 0.319, 1.567], [5.983, 4.26, 1.96], [7.37, 13.332, 10.906], [2.146, 9.992, 11.7], [3.445, 3.77, 13.922], [11.758, 12.202, 6.377], [5.791, 7.604, 8.179], [0.21, 12.231, 8.326], [10.546, 3.952, 1.954], [14.091, 6.835, 10.072], [6.657, 12.815, 3.621], [11.55, 13.994, 9.863], [1.236, 6.398, 12.876], [5.444, 1.865, 4.677], [6.207, 10.012, 12.078], [7.153, 12.939, 14.358], [3.475, 7.426, 1.386], [13.477, 8.693, 6.767], [5.44, 4.491, 10.235], [4.645, 1.058, 8.612], [10.363, 7.467, 10.467], [9.854, 1.059, 13.144], [0.701, 10.997, 4.662], [12.944, 8.121, 13.362], [10.472, 1.407, 4.935], [9.164, 8.12, 5.881], [2.627, 7.856, 5.612], [8.433, 10.493, 8.82], [5.908, 1.356, 13.134], [12.237, 12.537, 13.54], [7.675, 4.481, 13.062], [7.821, 9.678, 1.757], [4.165, 10.86, 0.604], [11.744, 9.761, 1.748], [8.76, 5.194, 8.679], [3.852, 13.226, 12.502], [13.027, 13.636, 3.5], [0.023, 4.961, 6.457], [12.282, 3.896, 9.191], [11.755, 4.538, 12.685], [7.932, 1.677, 1.874], [11.464, 5.217, 5.715], [7.217, 13.652, 6.97], [2.666, 7.228, 9.182], [1.054, 13.711, 0.891], [13.725, 1.047, 7.019], [12.308, 5.592, 1.74], [2.434, 4.437, 3.583], [0.39, 13.709, 11.553], [9.311, 7.052, 14.516], [3.704, 13.104, 5.737], [10.113, 13.032, 1.658], [1.607, 3.515, 9.866], [12.83, 10.367, 10.358]]}}, "structure_relaxed_by_dft": {"cubic_cell_side_angstrom": 14.582, "positions_angstrom": {"Ge": [[6.54, 11.293, 10.0], [14.118, 14.007, 13.657], [8.885, 0.104, 0.373], [3.345, 4.893, 9.331], [4.723, 13.199, 0.064], [5.126, 0.147, 6.291], [11.35, 9.191, 11.699], [11.36, 6.406, 13.996], [7.028, 0.11, 8.804], [7.931, 6.501, 3.907], [4.493, 5.615, 3.057], [5.735, 3.54, 14.477], [10.053, 5.84, 6.794], [7.993, 11.993, 1.765], [7.009, 3.703, 8.183], [0.319, 8.54, 5.02], [7.282, 8.772, 7.226], [12.881, 12.582, 11.199], [7.018, 6.398, 10.435], [9.844, 9.365, 0.367], [6.109, 0.335, 2.866], [7.723, 2.39, 12.027], [10.327, 3.711, 4.133], [12.828, 1.079, 4.726], [13.726, 11.041, 6.465], [14.477, 4.86, 8.94], [4.068, 10.953, 12.684], [2.72, 7.738, 11.715], [5.215, 11.699, 6.798], [2.239, 5.516, 5.832], [12.835, 13.706, 7.874], [11.721, 7.702, 3.174], [3.329, 6.241, 14.324], [14.165, 0.596, 1.942], [11.954, 5.832, 10.59]], "Se": [[14.224, 7.464, 3.073], [4.796, 7.289, 12.763], [14.223, 2.499, 3.414], [8.37, 4.383, 5.382], [3.901, 4.429, 7.078], [13.213, 1.465, 14.539], [5.797, 9.796, 5.596], [8.616, 1.707, 8.441], [5.648, 6.594, 4.859], [4.41, 11.389, 8.979], [9.724, 10.538, 12.815], [4.076, 0.272, 1.63], [6.177, 4.156, 2.226], [7.472, 13.389, 10.696], [2.132, 10.064, 11.675], [3.399, 3.907, 14.298], [11.706, 12.319, 6.297], [5.96, 7.202, 8.253], [0.188, 12.328, 8.194], [10.121, 4.166, 1.754], [14.096, 6.809, 10.258], [6.495, 12.633, 3.471], [11.58, 14.083, 9.852], [1.271, 6.603, 13.213], [5.519, 1.793, 4.677], [6.178, 10.036, 11.959], [7.17, 12.997, 14.294], [3.834, 7.432, 1.708], [13.313, 8.733, 6.816], [5.339, 4.333, 10.466], [4.797, 0.946, 8.498], [10.296, 7.566, 10.281], [9.746, 1.193, 13.158], [0.607, 10.883, 4.616], [12.831, 8.101, 13.207], [10.485, 1.384, 4.527], [9.02, 8.115, 5.691], [2.506, 7.878, 5.68], [8.303, 10.451, 8.627], [5.818, 1.466, 13.373], [12.27, 12.518, 13.478], [7.481, 4.563, 13.315], [7.852, 9.683, 1.677], [4.19, 10.928, 0.505], [11.787, 9.714, 1.584], [8.75, 4.911, 9.377], [3.935, 13.332, 12.428], [13.202, 13.663, 3.505], [0.039, 5.019, 6.561], [12.222, 4.029, 9.047], [11.46, 4.562, 12.548], [7.95, 1.551, 1.994], [11.903, 5.115, 5.019], [7.112, 13.322, 6.759], [2.671, 7.205, 9.403], [1.1, 13.652, 0.84], [13.568, 1.208, 6.984], [12.094, 5.528, 1.591], [2.559, 4.401, 3.749], [0.433, 13.641, 11.475], [9.172, 7.164, 14.366], [3.618, 13.025, 5.627], [10.11, 13.009, 1.598], [1.537, 3.498, 10.009], [12.816, 10.394, 10.25]]}}, "run_times": ["melt and quench on a learned NEP in LAMMPS, and an anneal on PET-MAD-S 1.6, 6 runs (100 atoms): 713 to 1,383 s each on 4 vCPUs (AMD EPYC, Intel Xeon).", "r²SCAN+rVV10 relaxation in VASP, 6 runs (100 atoms): 389 to 2,825 s each on 16 vCPUs (AMD EPYC, Intel Xeon).", "r²SCAN response to a field in VASP, 4 runs (100 atoms): 1,396 to 2,297 s each on 16 vCPUs (AMD EPYC).", "r²SCAN+rVV10 force constants in VASP, 4 runs (100 atoms): 418 to 488 s each on 16 vCPUs (AMD EPYC, Intel Xeon).", "r²SCAN+rVV10 elastic constants in VASP, 6 runs (100 atoms): 781 to 1,011 s each on 16 vCPUs (AMD EPYC, Intel Xeon).", "HSE06 levels in VASP, 4 runs (100 atoms): 139 to 210 s each on 16 vCPUs (AMD EPYC, Intel Xeon).", "r²SCAN optical spectrum in VASP, 4 runs (100 atoms): 366 to 671 s each on 16 vCPUs (AMD EPYC, Intel Xeon)."]}